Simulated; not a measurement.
{"formula": "Na3PaU2Te6", "space_group": "C2/m", "property": "Bader charges", "method": {"name": "r²SCAN+rVV10, with Bader's analysis of the density", "program": "our DFT code", "known_error": "In our tests on over 100 crystals, our DFT code's and VASP's mean charges of an element differed by 0.01 e in the median, and by about 0.3 e at most, in perchlorates, where our DFT code's match a calculation with all the electrons."}, "notes": ["A Bader charge is not an oxidation state: in a salt it's usually smaller, and in an alloy it also counts how the atoms share the space.", "Our own script averages the atoms' charges, and gives any maximum of the density on a bond between two like atoms of a non-metal or metalloid to those atoms.", "Electrons between the atoms, as in an electride, count as an atom's unless the density has a maximum there.", "The values leave out spin–orbit coupling.", "The remaining notes are on the crystal's structure and ground state.", "Few compounds of Pa have been made, so a missing competing phase is likelier than usual.", "A partly filled 5f shell has several states in r²SCAN, and a calculation can end in one that is up to 0.1 eV per atom above the lowest, with another gap and another ranking of the magnetic orders. In our tests, r²SCAN's volumes for metals with moments on uranium, plutonium or americium ran from 6% too small to 15% too large.", "The ground state's moments on protactinium and uranium are the spins alone, without the orbital moments that spin–orbit coupling brings. The real moments on protactinium and uranium, and their order, may be quite different, and in many such metals they vanish.", "DFT can miss strong correlation in the 5f bands of protactinium and uranium, so the real states at the Fermi level may be quite different.", "r²SCAN+rVV10 can give a metal moments that are too large, or that the real one lacks, and can choose the wrong order."], "caution": "The crystal's structure or ground state is in some doubt; see the notes after the results.", "structure": {"cell": {"a": 7.604, "b": 13.269, "c": 8.001, "beta": 108.69}, "sites": [["Na", "2a", 0, 0, 0], ["Na", "4g", 0, 0.3319, 0], ["Pa", "2d", 0, 0.5, 0.5], ["U", "4h", 0, 0.1657, 0.5], ["Te", "4i", 0.2516, 0, 0.745], ["Te", "8j", 0.2461, 0.3347, 0.7438]], "relaxed_in": "r²SCAN+rVV10", "starting_structure": "a calculated one from the Alexandria database"}, "values": {"mean_charges_e": {"Na": 0.85, "Pa": 1.79, "U": 1.63, "Te": -1.27}, "mean_basin_volumes_Å3": {"Na": 10.0, "Pa": 24.1, "U": 24.5, "Te": 46.6}}, "ground_state": {"method": "r²SCAN+rVV10", "program": "our DFT code", "energy_above_hull_meV_per_atom": 8, "magnetic_order": "antiferromagnetic", "kind_of_order_is_decided_in_this_method": false}, "notes_on_the_results": {"notes": ["The remaining notes are on the crystal's structure and ground state.", "The magnetic order is undecided, since the lowest states are too close to rank with confidence.", "Spin–orbit coupling takes the ground state's density of states at the Fermi level from 0.27 to 0.34 per eV per atom."]}, "run_times": {"this_property": ["Our DFT code, r²SCAN+rVV10 single point with Bader charges (24 atoms, 120 k-points, spin-polarised): 5.3 min on 16 vCPUs (Intel Xeon)."]}}